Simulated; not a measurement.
{"formula": "CsPbI3", "space_group": "Pnma", "property": "the gap's shift by zero-point motion and by warming, and its slope", "method": {"name": "the gap with temperature, starting from the crystal as relaxed in r²SCAN+rVV10", "program": "ABINIT 10.8.3; the learned potential PET-OMAD; our DFT code; the learned potential PET-MAD", "settings": {"functional": "PBEsol"}, "run_in": "PBEsol", "by_quantity": ["band gap: r²SCAN+rVV10's gap plus its shift to 300 K, by PBEsol's harmonic phonons, and in part a learned potential's expansion of a structure that it relaxed and DFT didn't", "slope of the gap with temperature, zero-point shift of the gap: PBEsol's harmonic phonons, and in part a learned potential's expansion of a structure that it relaxed and DFT didn't"], "in_general": "Second-order perturbation theory (Allen, Heine and Cardona, non-adiabatic) shifts the ground state's band edges by PBEsol's or r²SCAN's harmonic phonons, corrected for long polar waves. Thermal expansion comes from a learned potential, which relaxes the crystal itself, and its effect from the ground state's method. Anharmonicity, spin–orbit coupling and excitons are omitted. PBE's zero-point shifts mostly lie within 25% of measured ones (Miglio and others, 2020), and slopes are usually too gentle. A run that names no functional takes r²SCAN where the tool allows that for the crystal, and otherwise PBEsol. In our tests on 15 crystals, r²SCAN's zero-point shifts were 40% over measured ones at the median. PBEsol's shifts are ABINIT's or Quantum ESPRESSO 7.5's, with our own pseudopotentials. r²SCAN's are VASP's, from displaced supercells. Our scripts join the sums and work out α, the expansion, supercells' force constants and, outside ABINIT, the longest waves.", "caveats": ["Two forms have this group. This is the yellow one, and the black perovskite is calculated apart."]}, "caution": "Some of these results are doubtful; see the notes after them.", "values": {"zero-point_shift_of_the_gap_in_meV": -113, "shift_of_the_gap_at_300_K_from_the_static_crystal's_in_meV": -335, "change_of_the_gap_with_temperature_near_300_K_in_meV/K": -0.911, "change_of_the_gap_with_temperature_near_300_K_at_a_fixed_lattice_in_meV/K": -0.92, "zero-point_shift_of_the_gap_at_a_fixed_lattice_in_meV": -113, "shift_of_the_gap_at_300_K_at_a_fixed_lattice_in_meV": -341, "band_gap_at_300_K_in_eV": 2.49, "Fröhlich_coupling_α_of_the_more_strongly_coupled_carrier": 4.0, "electronic_permittivity_in_PBEsol": 4.9, "static_permittivity_in_PBEsol": 12.6, "mean_energy_of_the_polar_phonons_in_PBEsol_in_meV": 12}, "structure": {"cell": {"a": 10.448, "b": 4.789, "c": 17.746}, "sites": [["Cs", "4c", 0.0836, 0.25, 0.1715], ["Pb", "4c", 0.3396, 0.25, 0.9391], ["I", "4c", 0.1999, 0.25, 0.7862], ["I", "4c", 0.3385, 0.25, 0.5022], ["I", "4c", 0.4669, 0.25, 0.1142]], "relaxed_in": "r²SCAN+rVV10", "starting_structure": "a measured one from the Crystallography Open Database"}, "notes_on_the_results": {"notes": ["The gap with temperature, by the non-adiabatic theory of Allen, Heine and Cardona in ABINIT, with PBEsol's electrons and harmonic phonons in the ground state's own cell. Relaxed again in PBEsol, the atoms move by up to 0.06 Å. Between the ground state's band edges PBEsol has a gap of 2.39 eV.", "At a fixed lattice, zero-point motion moves the valence edge (at a point near k = (0, 0.17, 0)) by +61 meV and the conduction edge (at the zone-boundary point k = (0.5, 0, 0.5)) by −51, and so the gap by −113. At 300 K these are +195, −146 and −341 meV.", "For comparison, the long-range field of polar phonons alone would bind a hole by 46 meV (α = 4, with ⟨√m⟩² = 0.87 electron masses), and an electron by 43 meV (α = 3.8, with ⟨√m⟩² = 0.8 electron masses). That is Fröhlich's αħω, with ε∞ = 4.9, ε₀ = 12.6 and a mean polar phonon of 12 meV.", "The phonons' mean energy is 7 meV. The atoms' root mean square displacements along one axis at 0 and 300 K are, in pm: I 5.3 and 18.9; Cs 5.7 and 20.6; Pb 4.4 and 17.3.", "The thermal expansion is by the quasi-harmonic approximation to first order, in the learned potential PET-OMAD, on a structure that the potential relaxed and DFT didn't. Put on the ground state's own cell, it changes the volume by +0.57% at 0 K and +5.05% at 300 K, by which temperature it has changed a by +1.78%, b by +1.61% and c by +1.57%. In r²SCAN+rVV10 that moves the gap by 0 and +6 meV, with a slope of +0.009 meV/K near 300 K. A second learned potential, PET-MAD, gives its own expansion, likewise of a structure that it relaxed, by which the gap in r²SCAN+rVV10 moves by 0 and +4 meV, with a slope of +0.004 meV/K. Such potentials' expansions are typically 10 to 20% off measurement, and they often err on which axis expands more.", "In all, the gap lies −113 meV from the static crystal's at 0 K, and −335 meV at 300 K. Near 300 K it changes by −0.911 meV/K: −0.920 by vibrations and +0.009 by expansion. With r²SCAN+rVV10's static gap of 2.82 eV, that leaves 2.49 eV at 300 K.", "The phonons were calculated on one mesh, 2×4×2, and interpolated to 8×24×4, with ABINIT's correction for longer polar waves. Halving the finer mesh moves the shifts at 0 and 300 K by 35 and 16 meV, and the slope by 0.21 meV/K, so they are rough. Another valley lies close to the valence edge, and may shift differently. The sum's broadening, of 20 meV, makes the polar phonons' part of the slope a tenth or two too steep. I and Cs move so far that anharmonicity, which is left out, probably matters at 300 K. Spin–orbit coupling is left out, which with I and Pb can change an edge and its shift."], "on_the_method": {"caveats": ["The phonons were calculated on one mesh, 2×4×2, and interpolated to 8×24×4, with ABINIT's correction for longer polar waves. Halving the finer mesh moves the shifts at 0 and 300 K by 35 and 16 meV, and the slope by 0.21 meV/K, so they are rough.", "I and Cs move so far that anharmonicity, which is left out, probably matters at 300 K.", "A second learned potential, PET-MAD, gives its own expansion, likewise of a structure that it relaxed, by which the gap in r²SCAN+rVV10 moves by 0 and +4 meV, with a slope of +0.004 meV/K. Such potentials' expansions are typically 10 to 20% off measurement, and they often err on which axis expands more."]}}, "run_times": {"this_calculation": ["The learned potential PET-OMAD, relaxation, and quasi-harmonic phonons in supercells (20-atom unit cell): 3.6 min on 4 vCPUs (AMD EPYC).", "Our DFT code, r²SCAN+rVV10 single point, 7 runs (20 atoms, 48 k-points): 11 to 58 s each on 16 vCPUs, summing to 3.5 min.", "Our DFT code, r²SCAN+rVV10 single point with band energies, 9 runs (20 atoms, 12 k-points): from 9 s (bands at 7 k-points) to 2.0 min (bands at 51 k-points) on 16 vCPUs, summing to 6.7 min.", "Our DFT code, r²SCAN+rVV10 single point with band energies (20 atoms, 12 k-points, bands at 1 k-point): 13 s on 4 vCPUs (AMD EPYC).", "The learned potential PET-MAD, relaxation, and quasi-harmonic phonons in supercells (20-atom unit cell): 4.9 min on 4 vCPUs (AMD EPYC)."]}}